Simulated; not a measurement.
{"formula": "BaAg2TiSe3S", "space_group": "P1", "property": "electronic permittivity and Born charges", "method": {"name": "HSE06 perturbation theory, with the ions held, on the structure from r²SCAN+rVV10", "program": "dft", "known_error": "In our tests of HSE06 on 19 crystals without moments, the electronic permittivity was typically 2% from the measured one, and at worst 35% too low."}, "notes": ["The indices and the reflectance, at normal incidence, hold well below the gap and above the vibrations, and the polarisability is by Clausius and Mossotti's relation. A single permittivity is a mean over directions, and the single index and the reflectance follow from the mean electronic permittivity. The principal indices are listed lowest first, and the birefringence is their spread.", "Tensors have x along a and y in the plane of a and b, and a Born tensor is that of the atom at its site's listed position, with a row for each direction of the field. An element's sites are numbered in the structure's order.", "The structure's stability wasn't tested in HSE06.", "The remaining notes are on the crystal's structure and ground state.", "r²SCAN+rVV10 puts Cu's and Ag's filled d levels too high, so such a compound's gap is typically 0.6 to 1.1 eV too narrow, and can close."], "caution": "Some of these results are doubtful; see the notes after them.", "structure": {"cell": {"a": 6.347, "b": 6.48, "c": 6.613, "alpha": 100.71, "beta": 117.88, "gamma": 108.89}, "sites": [["Ag", "1a", 0, 0, 0], ["Ag", "1a", -0.0016, 0.2617, 0.3967], ["Ba", "1a", 0.4506, 0.6721, 0.1869], ["Ti", "1a", 0.5043, 0.1994, 0.7083], ["Se", "1a", 0.0937, 0.8531, 0.358], ["Se", "1a", 0.5107, 0.1739, 0.0706], ["Se", "1a", 0.5063, 0.5663, 0.6892], ["S", "1a", 0.8647, 0.2025, 0.7171]], "relaxed_in": "r²SCAN+rVV10", "starting_structure": "a calculated one from the Open Quantum Materials Database"}, "values": {"electronic_permittivity": 6.89, "refractive_index": 2.63, "principal_refractive_indices": [2.558, 2.618, 2.699], "birefringence": 0.141, "reflectance_below_the_gap": 0.201, "electronic_polarisability_Å3_per_formula_unit": 32.9, "electronic_permittivity_tensor": [[7.12, 0.02, 0.21], [0.02, 6.55, -0.07], [0.21, -0.07, 7.0]], "born_charges_e": [{"site": "Ag1", "mean": 1.11, "tensor": [[1.28, 0.28, 0.18], [0.37, 1.02, 0.06], [0.17, -0.15, 1.04]]}, {"site": "Ag2", "mean": 0.92, "tensor": [[1.02, -0.02, 0.03], [-0.01, 0.78, -0.08], [0.11, -0.06, 0.98]]}, {"site": "Ba", "mean": 2.84, "tensor": [[2.9, 0.08, -0.28], [-0.02, 2.96, 0.28], [-0.29, 0.21, 2.65]]}, {"site": "Ti", "mean": 3.42, "tensor": [[3.79, -0.17, -0.13], [-0.47, 2.99, -0.46], [-0.16, 0.23, 3.47]]}, {"site": "Se1", "mean": -1.99, "tensor": [[-1.83, -0.28, -0.49], [0.01, -1.53, -0.78], [-0.56, -1.07, -2.62]]}, {"site": "Se2", "mean": -2.12, "tensor": [[-1.87, -0.29, 0.69], [-0.27, -1.86, 0.94], [0.74, 1.0, -2.62]]}, {"site": "Se3", "mean": -1.92, "tensor": [[-1.19, 0.48, 0.09], [0.26, -3.14, 0.04], [0.05, -0.03, -1.44]]}, {"site": "S", "mean": -2.26, "tensor": [[-4.1, -0.07, -0.07], [0.12, -1.22, 0], [-0.05, -0.14, -1.46]]}]}, "ground_state": {"method": "r²SCAN+rVV10", "program": "dft", "energy_above_hull_meV_per_atom": 47, "magnetic_order": "none"}, "notes_on_the_results": {"notes": ["Where the gap without exact exchange is narrow or closed, as it is here, HSE06's electronic permittivity can be far off.", "The remaining notes are on the crystal's structure and ground state.", "The crystal's relaxation moved far from the starting structure."]}, "run_times": {"this_property": ["HSE06 single point (8 atoms, 48 k-points): 17 s on 16 vCPUs (AMD EPYC).", "HSE06 DFPT permittivity and Born charges with their ground state (8 atoms, 48 k-points, 360-point k-mesh for the field's response in a reduced basis, 896-point k-mesh for the sum of the electric susceptibility, 2×2×2 k-mesh for the exact exchange in that response): 63 min on 32 vCPUs (Intel Xeon).", "Together these used 33 vCPU-hours."]}}